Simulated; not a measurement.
{"formula": "Ca3MgPa2N6", "space_group": "C2/m", "property": "refractive index and optical absorption", "method": {"name": "r²SCAN by independent particles, moved to HSE06's gap, without excitons, local fields, phonons or spin–orbit coupling", "program": "dft", "known_error": "In our tests on 54 crystals with direct gaps over 1.2 eV, it missed the refractive index measured below the gap by 3% on average, while Abbe numbers were about a quarter too high, and absorption near the edge was often only half the measured."}, "notes": ["If p, d or f levels of Pa form a band edge, spin–orbit coupling mixes them, which can brighten a weak or forbidden transition, though not one that parity forbids, and can shrink the spread between polarisations. r²SCAN misplaces the f levels of Pa, so the transitions from or to them are unreliable.", "The onsets share the error of HSE06's gap. In our three tests on gaps that end in an empty f level, HSE06 without spin–orbit coupling lay 0 to 1.1 eV above the measured optical gap.", "Coordinates of k are in the reciprocal axes of the conventional cell.", "The remaining notes are on the crystal's structure and ground state.", "Few compounds of Pa have been made, so a missing competing phase is likelier than usual.", "The gap in r²SCAN is typically 20 to 30% too narrow, by our tests.", "With spin–orbit coupling a gap in r²SCAN is usually too narrow, so it needn't be nearer the real one than the gap without."], "caution": "Some of these results are doubtful; see the notes after them.", "structure": {"cell": {"a": 14.812, "b": 3.538, "c": 6.947, "beta": 104.7}, "sites": [["Ca", "2a", 0, 0, 0], ["Ca", "4i", 0.34, 0, 0.6661], ["Mg", "2c", 0, 0, 0.5], ["Pa", "4i", 0.3401, 0, 0.1839], ["N", "4i", 0.1627, 0, 0.6013], ["N", "4i", 0.1762, 0, 0.0586], ["N", "4i", 0.49, 0, 0.2511]], "relaxed_in": "r²SCAN", "starting_structure": "a calculated one from the Alexandria database"}, "values": {"refractive_index_at_long_wavelengths": 2.48, "electronic_permittivity": 6.17, "refractive_index_at_589_nm": 2.64, "refractive_index_at_589_nm_by_polarisation": {"at 15° from c": 2.53, "along b": 2.69, "at 30° from a": 2.7}, "birefringence_at_long_wavelengths": 0.148, "birefringence_at_589_nm": 0.164, "abbe_number": null, "onset_of_direct_absorption_at_1_per_μm_eV": 2.88, "onset_above_band_gap_eV": 0.58, "onset_of_direct_absorption_at_10_per_μm_eV": 3.36, "direct_absorption_at_589_nm_per_μm": 0, "efficiency_of_an_ideal_solar_cell_0.5_μm_thick_by_direct_absorption_percent": 6.3}, "ground_state": {"method": "r²SCAN", "program": "dft", "energy_above_hull_meV_per_atom": 46, "magnetic_order": "none"}, "notes_on_the_results": {"notes": ["Every transition is moved up by 0.72 eV, which makes the least direct gap 2.40 eV, as in HSE06. The band gap in HSE06 is 2.30 eV, and without phonons nothing is absorbed between the two.", "The transition across r²SCAN's least direct gap, at a point near k = (0.67, 0, −0.02), is forbidden or nearly so: its Kane energy 2|p|²/m is under 0.01 eV. No transition at that point up to 3.0 eV higher has a mean Kane energy of 1 eV.", "Direct absorption that is under 1 per μm, but can still matter in a thick piece, begins at the least direct gap of 2.40 eV.", "Some polarisation reaches 1 per μm at 2.75 eV, and at 3.03 eV all of them do, a spread of 0.28 eV. The first polarisation lies at 25° from c and the last along a, 50° apart.", "Up to 9 eV, the mean ε₂, smoothed by 0.1 eV, has peaks of 5.4 at 4.1 eV and 6.6 at 6.6 eV.", "The mean index rises by 0.1557 from 656 to 486 nm, for an Abbe number of 10.6, which doesn't count, since the crystal absorbs at or near those wavelengths.", "Sunlight (AM1.5G) offers 9.0 mA/cm² above the band gap of 2.30 eV, of which a film 500 nm thick on a mirror, with no reflection at its front, absorbs 3.4 by direct transitions. With only the radiative loss of a perfect absorber with that gap, a film's efficiency would be 6.3%.", "Spin–orbit coupling, which is left out, narrows the least direct gap by 0.10 eV, and may move the onsets by as much."]}, "run_times": {"this_property": ["HSE06 single point with band energies (12 atoms, 80 k-points, bands at 6 k-points): 2.5 min on 16 vCPUs (Intel Xeon).", "r²SCAN single point with independent-particle optics (12 atoms, 96 k-points, 125 bands, k·p interpolation between the k-points): 2.1 min on 4 vCPUs (Intel Xeon).", "r²SCAN single point with independent-particle optics (12 atoms, 96 k-points, 1 k-point for the optics, 57 empty bands): 48 s on 4 vCPUs (Intel Xeon).", "Together these used 51 vCPU-minutes."]}}